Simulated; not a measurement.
{"material": "amorphous Si₈₇Al₁₃ oxynitride with 18% N", "family": "silicate glasses and oxynitrides", "design": {"base": "Si", "second": "Al", "second_percent": 13, "third": null, "third_percent": 0, "fourth": null, "fourth_percent": 0, "nitrogen": 18}, "nominal_atomic_percent": {"Al": 4.68, "N": 11.51, "O": 52.45, "Si": 31.35}, "method": "One cell of this glass, which learned potentials quenched from the melt and DFT then relaxed. One cell's values scatter about the glass's. Springs kept the hot anions from pairing. So fast a quench leaves more disorder than a real glass has, and the composition may really crystallise or unmix. VASP then calculated the cells in r²SCAN+rVV10 at one k-point, without spin. A cell counts as relaxed if no force is over 0.15 eV/Å. A learned potential proposes how the ions follow a strain or a field, and directions in which it slides are pinned. That can leave one cell's modulus a fifth too high. The moduli are Voigt's averages, an upper bound. Neighbours are counted within 1.32 times the cation's usual distance to its three nearest anions, and their means are over the cations. The mean bond length averages each kind of bond's median. The formation energy is from the elements' crystals and molecules, whose runs had their own cutoff and k-meshes, with no correction. The electrons' responses are plain r²SCAN's. The spectrum is of independent electrons on a finer mesh, with the empty bands raised by HSE06's shift. Tauc's line is fitted where α is 30,000 to 200,000 per cm, and no gap is given where it ends well below the cells' lowest transitions. The index is at 633 nm, from ε∞ in a finite field, with that spectrum's dispersion.", "check_against_measurements": {"summary": "Against measurements on dense films and bulk glasses of oxides and oxynitrides, this method's mean error, and its root-mean-square error in a change, were: density 1% low and 5% (45 cases); Young's modulus 18% low and 21% (29 cases); index 1% high and 3% (34 cases); dielectric constant κ 3% low and 37% (76 cases); Tauc gap 13% low and 23% (31 cases, and 1 with no value). Over amorphous materials of all sorts, they were 1% high and 2% for 50 bond lengths, and 1% high and 13% for 53 coordination numbers. No formation energy or thermal conductivity was compared.", "properties": {"density": {"bar": "met", "least_change_taken_as_resolved": "12%"}, "Young's modulus": {"bar": "missed, with an error in a change of 21% (23% among films), against a bar of 11% and 64% for predicting no change", "least_change_taken_as_resolved": "26%"}, "refractive index": {"bar": "missed, with an error in a change of 4.1% among films, against a bar of 3.5% and 19% for predicting no change", "least_change_taken_as_resolved": "7%"}, "dielectric constant κ": {"bar": "missed, with an error in a change of 37% (45% among films), against a bar of 15% and 90% for predicting no change", "least_change_taken_as_resolved": "57%"}, "Tauc gap": {"bar": "missed, with an error in a change of 23%, against a bar of 9% and 39% for predicting no change", "least_change_taken_as_resolved": "26%"}, "mean bond length": {"bar": "missed, with an error in a change of 2.7% among films, against a bar of 2% and 22% for predicting no change", "least_change_taken_as_resolved": "4%"}, "mean coordination number": {"bar": "missed, with an error in a change of 13% (15% among films), against a bar of 10% and 69% for predicting no change", "least_change_taken_as_resolved": "17%"}}}, "atoms_in_the_cell": {"Al": 5, "N": 11, "O": 53, "Si": 31}, "density_g_per_cm3": 2.248, "youngs_modulus_gpa": 78.889, "mean_coordination": 4.0, "mean_bond_length_angstrom": 1.661, "formation_energy_ev_per_atom": -2.562, "bulk_modulus_gpa": 49.474, "shear_modulus_gpa": 31.958, "failures": [], "structure_from_the_learned_potential": {"cubic_cell_side_angstrom": 11.416, "positions_angstrom": {"Al": [[9.007, 6.056, 3.581], [8.915, 0.083, 4.009], [0.371, 7.995, 6.22], [3.163, 2.144, 9.997], [9.226, 8.624, 11.257]], "N": [[5.396, 7.697, 10.303], [1.634, 1.556, 1.054], [10.264, 5.996, 9.771], [9.261, 10.99, 5.844], [8.187, 7.12, 11.295], [10.478, 6.271, 2.508], [7.388, 10.688, 3.163], [2.049, 8.243, 6.97], [3.421, 5.387, 1.603], [0.029, 0.683, 8.002], [11.372, 10.672, 0.471]], "O": [[8.957, 9.825, 1.218], [1.125, 7.174, 9.216], [8.293, 9.555, 10.156], [2.479, 10.951, 7.613], [7.302, 3.938, 4.716], [2.836, 10.17, 5.19], [4.285, 0.86, 1.526], [9.947, 10.0, 8.191], [5.894, 5.64, 8.328], [5.232, 3.775, 1.487], [7.857, 3.901, 7.448], [2.56, 2.041, 8.364], [4.922, 4.815, 3.94], [6.575, 8.835, 1.133], [5.945, 6.243, 0.989], [9.222, 0.613, 9.671], [8.396, 1.716, 3.786], [6.511, 10.61, 5.626], [6.582, 11.374, 0.591], [0.18, 3.821, 1.35], [9.94, 2.814, 8.491], [9.07, 6.61, 5.209], [10.872, 8.147, 11.14], [7.516, 10.796, 7.982], [4.619, 1.349, 10.481], [3.105, 8.911, 9.425], [8.313, 6.401, 7.766], [0.386, 9.977, 6.245], [7.315, 6.037, 3.229], [9.461, 4.148, 3.242], [1.661, 7.23, 2.487], [1.896, 0.402, 10.079], [1.146, 6.156, 0.158], [10.29, 11.337, 2.988], [4.381, 10.203, 11.262], [0.27, 7.483, 4.629], [3.173, 2.879, 2.916], [10.627, 7.524, 7.375], [11.354, 1.912, 10.64], [7.803, 8.6, 6.461], [2.179, 3.428, 10.739], [11.015, 8.901, 2.544], [3.552, 6.53, 8.559], [4.773, 9.818, 3.517], [9.327, 4.676, 0.599], [7.844, 4.825, 9.897], [9.581, 3.002, 5.699], [6.514, 6.27, 5.693], [4.858, 0.592, 4.366], [10.365, 4.931, 7.226], [3.18, 7.849, 0.419], [2.496, 0.26, 3.211], [4.631, 5.035, 10.472]], "Si": [[7.374, 5.099, 8.394], [10.064, 6.254, 8.094], [8.699, 10.596, 9.07], [0.183, 6.901, 10.483], [2.461, 7.729, 8.511], [2.082, 9.851, 6.533], [4.851, 5.131, 0.654], [2.919, 1.432, 2.176], [10.578, 10.86, 6.964], [9.452, 3.6, 7.178], [7.874, 7.046, 6.165], [0.162, 7.479, 3.034], [2.357, 6.652, 1.169], [7.811, 10.246, 6.479], [8.893, 5.684, 10.815], [5.999, 10.8, 4.103], [8.653, 3.137, 4.346], [6.573, 7.503, 0.201], [4.033, 8.722, 10.744], [7.322, 10.232, 1.537], [4.875, 6.281, 9.426], [5.01, 0.253, 0.202], [0.999, 2.936, 0.279], [4.116, 4.174, 2.658], [6.442, 5.277, 4.347], [10.477, 1.502, 9.209], [1.708, 0.684, 8.409], [10.338, 4.721, 1.864], [0.894, 0.426, 11.413], [3.656, 10.921, 4.045], [10.549, 10.275, 1.838]]}}, "structure_relaxed_by_dft": {"cubic_cell_side_angstrom": 11.404, "positions_angstrom": {"Al": [[9.002, 6.05, 3.594], [8.893, 0.074, 4.006], [0.363, 7.999, 6.226], [3.184, 2.165, 9.974], [9.233, 8.629, 11.233]], "N": [[5.393, 7.68, 10.281], [1.616, 1.552, 1.059], [10.264, 5.969, 9.765], [9.244, 10.973, 5.838], [8.195, 7.124, 11.276], [10.478, 6.258, 2.525], [7.375, 10.656, 3.158], [2.054, 8.23, 6.957], [3.429, 5.373, 1.592], [0.029, 0.684, 7.995], [11.318, 10.671, 0.446]], "O": [[8.944, 9.8, 1.226], [1.129, 7.132, 9.19], [8.273, 9.571, 10.164], [2.478, 10.936, 7.621], [7.297, 3.944, 4.711], [2.832, 10.176, 5.197], [4.264, 0.853, 1.51], [9.926, 9.999, 8.193], [5.892, 5.623, 8.311], [5.231, 3.75, 1.486], [7.857, 3.9, 7.429], [2.556, 2.046, 8.359], [4.915, 4.804, 3.937], [6.556, 8.817, 1.131], [5.969, 6.206, 0.963], [9.216, 0.633, 9.665], [8.359, 1.701, 3.789], [6.498, 10.6, 5.616], [6.577, 11.362, 0.59], [0.186, 3.827, 1.347], [9.946, 2.831, 8.473], [9.057, 6.617, 5.218], [10.874, 8.14, 11.105], [7.498, 10.814, 7.982], [4.63, 1.352, 10.454], [3.092, 8.888, 9.419], [8.304, 6.397, 7.77], [0.384, 9.966, 6.253], [7.312, 6.041, 3.228], [9.447, 4.136, 3.24], [1.668, 7.222, 2.495], [1.887, 0.391, 10.072], [1.154, 6.149, 0.164], [10.269, 11.325, 2.988], [4.378, 10.19, 11.245], [0.261, 7.506, 4.631], [3.163, 2.87, 2.917], [10.607, 7.536, 7.381], [11.347, 1.928, 10.626], [7.781, 8.599, 6.494], [2.2, 3.427, 10.743], [11.01, 8.892, 2.524], [3.551, 6.51, 8.538], [4.755, 9.799, 3.509], [9.313, 4.676, 0.611], [7.833, 4.817, 9.892], [9.578, 2.991, 5.682], [6.501, 6.27, 5.696], [4.849, 0.592, 4.351], [10.354, 4.946, 7.196], [3.193, 7.839, 0.429], [2.481, 0.246, 3.198], [4.632, 5.009, 10.449]], "Si": [[7.371, 5.085, 8.386], [10.059, 6.253, 8.092], [8.68, 10.607, 9.071], [0.193, 6.88, 10.466], [2.458, 7.709, 8.494], [2.083, 9.84, 6.537], [4.859, 5.105, 0.644], [2.905, 1.427, 2.17], [10.561, 10.855, 6.961], [9.453, 3.605, 7.155], [7.858, 7.049, 6.174], [0.166, 7.477, 3.035], [2.368, 6.643, 1.176], [7.794, 10.246, 6.483], [8.887, 5.676, 10.806], [5.987, 10.78, 4.093], [8.637, 3.127, 4.336], [6.577, 7.487, 0.191], [4.036, 8.706, 10.73], [7.312, 10.21, 1.529], [4.872, 6.262, 9.406], [5.007, 0.253, 0.192], [1.007, 2.939, 0.281], [4.112, 4.163, 2.654], [6.43, 5.282, 4.343], [10.472, 1.517, 9.195], [1.707, 0.686, 8.407], [10.328, 4.717, 1.87], [0.881, 0.428, 11.4], [3.644, 10.907, 4.037], [10.53, 10.268, 1.833]]}}, "run_times": ["melt and quench on the learned potential PET-MAD-S 1.6 (with VASP's single points, to correct its pressure), 6 runs (97 to 100 atoms): 7,084 to 8,339 s each on 4 vCPUs (AMD EPYC).", "r²SCAN+rVV10 relaxation in VASP, 6 runs (97 to 100 atoms): 214 to 1,899 s each on 16 vCPUs (AMD EPYC).", "r²SCAN response to a field in VASP, 4 runs (97 to 100 atoms): 757 to 1,329 s each on 16 vCPUs (AMD EPYC, Intel Xeon).", "r²SCAN+rVV10 force constants in VASP, 4 runs (97 to 100 atoms): 547 to 1,158 s each on 16 vCPUs (AMD EPYC).", "r²SCAN+rVV10 elastic constants in VASP, 6 runs (97 to 100 atoms): 609 to 1,145 s each on 16 vCPUs (AMD EPYC).", "HSE06 levels in VASP, 4 runs (97 to 100 atoms): 92 to 154 s each on 16 vCPUs (AMD EPYC, Intel Xeon).", "r²SCAN optical spectrum in VASP, 4 runs (97 to 100 atoms): 398 to 680 s each on 16 vCPUs (AMD EPYC, Intel Xeon)."]}